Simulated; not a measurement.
{"formula": "BaPdPtSn2", "space_group": "P4/nmm", "property": "Mössbauer parameters", "of": {"nucleus": "119Sn"}, "method": {"name": "r²SCAN", "program": "dft", "known_error": "In our tests its isomer shifts missed 27 measured ones by 0.12 mm/s on average, and its splittings were typically a quarter off, and too large for tin(II)."}, "notes": ["The parameters are for atoms at rest. Velocities are for the γ ray of 23.87 keV. The splitting has the sign of eQVzz, for the excited level's tabulated quadrupole moment Q of −132 mb (Stone, IAEA, INDC(NDS)-0833, 2021). A site's number counts its element's sites in the structure's order.", "The isomer shift is against CaSnO₃ or SnO₂, from the density at the nucleus by a straight line that is fitted to the measured shifts of 27 sites. How well it ranks similar crystals hasn't been tested.", "Spin–orbit coupling is left out, which can move the gradients at and beside Pt and Sn. In our tests it moved some heavy elements' by next to nothing, and Bi's in Bi₂Se₃ by over half."], "values": {"sites": {"Sn1": {"isomer_shift_mm_per_s": 1.85, "quadrupole_splitting_mm_per_s": 0.8, "Vzz_1e21_V_per_m2": -9.66, "asymmetry": 0, "Vzz_axis": "along c"}, "Sn2": {"isomer_shift_mm_per_s": 1.88, "quadrupole_splitting_mm_per_s": 0.23, "Vzz_1e21_V_per_m2": -2.8, "asymmetry": 0, "Vzz_axis": "along c (towards a neighbouring Pt)"}}, "mean_isomer_shift_mm_per_s": 1.87}, "structure": {"origin_choice": 2, "cell": {"a": 4.802, "c": 10.542}, "sites": [["Ba", "2c", 0.25, 0.25, 0.2467], ["Pd", "2a", 0.75, 0.25, 0], ["Pt", "2c", 0.25, 0.25, 0.6249], ["Sn", "2b", 0.75, 0.25, 0.5], ["Sn", "2c", 0.25, 0.25, 0.8823]], "relaxed_in": "r²SCAN", "starting_structure": "a guess, made by putting other elements into another crystal's structure, and relaxing or resizing it with learned potentials"}, "ground_state": {"method": "r²SCAN", "program": "dft", "energy_above_hull_meV_per_atom": 0, "magnetic_order": "none"}, "notes_on_the_results": {"notes": ["By Löwdin's projections, Sn1's valence shell holds 1.41 s and 2.64 p electrons, of which the p orbital along the axis of Vzz holds 0.97 electrons, and the two across it 0.83 each on average; Sn2's valence shell holds 1.41 s and 2.73 p electrons, of which the p orbital along the axis of Vzz holds 0.94 electrons, and the two across it 0.89 each on average. These counts move charge from anions to cations, so they compare only between sites with like neighbours, and to about 0.03 electron. In our tests an imbalance of under 0.2 electron followed the gradient poorly. In a few test crystals an s electron was worth about +3.6 mm/s of shift, and a p electron −0.4."]}, "run_times": {"this_property": ["r²SCAN single point with electric field gradients, 2 runs (10 atoms): 13 s (768 k-points) and 20 s (1,620 k-points) on 16 vCPUs (AMD EPYC).", "r²SCAN single point (10 atoms, 384 k-points): 36 s on 4 vCPUs (AMD EPYC).", "Together these used 11 vCPU-minutes."]}}